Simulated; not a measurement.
{"formula": "Ag3AsSe4", "space_group": "Pmn2_1", "property": "spin–orbit splittings at the band edges", "method": {"name": "r²SCAN with spin–orbit coupling", "program": "dft", "known_error": "In our tests on 11 semiconductors with no atom heavier than tellurium, r²SCAN's split-off energies were typically 5% under the measured ones (in Carrier and Wei, arXiv:cond-mat/0403409), while its gaps are usually too narrow, and its spin splittings have had only one test against measurement (Sakano et al., arXiv:1205.3005)."}, "notes": ["The bands, and so the gap, were made self-consistent with spin–orbit coupling, with no atom moved.", "Coordinates of k are in the reciprocal axes of the conventional cell.", "The remaining notes are on the crystal's structure and ground state.", "r²SCAN+rVV10 puts Cu's and Ag's filled d levels too high, so such a compound's gap is typically 0.6 to 1.1 eV too narrow, and can close."], "caution": "Some of these results are doubtful; see the notes after them.", "structure": {"cell": {"a": 7.97, "b": 7.409, "c": 6.664}, "sites": [["Ag", "2a", 0, 0.1627, 0], ["Ag", "4b", 0.2001, 0.2792, 0.3701], ["As", "2a", 0, 0.7996, 0.3993], ["Se", "2a", 0, 0.0755, 0.5756], ["Se", "2a", 0, 0.8132, 0.0466], ["Se", "4b", 0.2354, 0.6292, 0.4978]], "relaxed_in": "r²SCAN+rVV10", "starting_structure": "a guess, made by putting other elements into another crystal's structure, and relaxing or resizing it with learned potentials"}, "values": {"r²SCAN_gap_without_the_coupling_eV": 0.35, "r²SCAN_gap_with_the_coupling_eV": 0.35, "valence_top_at": "near k = (0, 0.04, 0.38)", "conduction_bottom_at": "Γ", "valence_spin_splitting_meV": 4, "conduction_spin_splitting_meV": 0, "conduction_spin_splitting_coefficient_α_eV_Å": 0.08}, "ground_state": {"method": "r²SCAN+rVV10", "program": "dft", "energy_above_hull_meV_per_atom": 39, "magnetic_order": "none"}, "notes_on_the_results": {"notes": ["r²SCAN's gap with the coupling, 0.35 eV, is well under HSE06's with spin–orbit coupling, 0.92, which can make the spin splittings many times too large.", "Without the coupling, neither edge is a threefold level that lies clear of the other bands, so no split-off energy is given.", "Spins at the valence edge: the band's two branches lie 4.3 meV apart. The edge lies 0.123 Å⁻¹ from the zone-boundary point k = (0, 0, 0.5), where time reversal makes them meet, and 24 meV higher than the band there. That is more than the splitting, so the edge has been moved by something else, and no linear coefficient describes it.", "Spins at the conduction edge: the band's two branches lie within 1 meV of each other. Near Γ they part by 2αk, with a linear coefficient α of 0.08 eV Å along [1 0 0], under 0.05 along [0 1 0], and next to nothing at right angles to both. The spins turn the opposite way to k as k goes round the point, in Dresselhaus's pattern. Their component along any one axis makes up at most 80% of their squared length, with each direction of k weighted by its splitting squared. Rashba's pattern makes up 10% of the spins' squared length, with the same weights.", "The remaining notes are on the crystal's structure and ground state.", "An estimate puts this formula's other structure higher. It rests on a stored DFT result in the DFT code's r²SCAN, shifted by a fit to the scale of the DFT code's r²SCAN+rVV10. Only the shift depends on a structure that a learned potential relaxed."]}, "run_times": {"this_property": ["r²SCAN single point, 2 runs (16 atoms): 28 s (36 k-points) and 65 s (120 k-points) on 4 vCPUs (AMD EPYC).", "r²SCAN single point with band energies (16 atoms, 72 k-points, bands at 94 k-points): 37 s on 16 vCPUs (AMD EPYC).", "r²SCAN single point with band energies (16 atoms, 72 k-points, bands at 11 k-points): 51 s on 4 vCPUs (AMD EPYC).", "r²SCAN+SOC single point with band energies (16 atoms, 48 k-points, with a search for the band edges over many further k-points): 2.3 min on 16 vCPUs (AMD EPYC).", "Together these used 57 vCPU-minutes."]}}